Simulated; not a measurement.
{"material": "amorphous SiO₂/largely crystalline HfO₂ with an oxide layer of 50% Dy and 50% Y", "family": "dipole layers between amorphous silica and largely crystalline hafnia", "design": {"dopant": "Dy", "codopant": "Y", "share": 50}, "added_cations_1e14_per_cm2": {"Dy": 3.63, "Y": 3.63}, "method": "Learned potentials made this structure. NEP89 quenched the two films, and PET-MAD relaxed them, and then, with every mass set to 25 u, melted the middle of the stack at 5000 K, held it at 3200 K for 4.5 ps, cooled it to 1400 K in 9 ps and then to 100 K, and relaxed it. r²SCAN in our DFT code at 500 eV (PAW, Γ point, dipole correction) then relaxed it for up to 12 steps, towards 0.12 eV/Å. Atoms tagged 0 stayed where the potentials put them, and those tagged 2 moved as one body. The undoped stacks' and crystalline oxides' values were calculated beforehand in our DFT code, with the same PAW files. A threshold shift is the vacuum step of a blank, which is the same stack with a layer of HfO₂, less this stack's. The learned potential is poor for open 4f shells, so it melted Y in place of Dy, and only the DFT relaxation tells the two apart. There Dy is trivalent, with its 4f electrons held in the core, so their levels are left out of the gap.", "check_against_measurements": "This method missed its check: for six elements, differences between mean shifts were 0.32 V off, where 0.25 was allowed and predicting no change gives 0.44. That supports a large change's direction, and not its size. The other quantities are unchecked. Measured with Dy alone, in other stacks: about −0.25 V from a 1 nm cap, of which an unknown share reached the interface (Van Elshocht et al., Journal of Vacuum Science and Technology B 27, 209, 2009). Measured with Y alone, in other stacks: −0.14 V for 0.1 nm of its oxide, and −0.22 V for 0.7 nm (Zheng et al., IEEE Transactions on Electron Devices, 2022).", "limits": "There is no silicon channel, gate metal or fixed charge, and the layer was put at the interface by hand. The potentials have no explicit long-range electrostatics. PET-MAD's energies favour large dipoles more than r²SCAN's do, so it probably exaggerates differences between layers. The slab's free faces can set its gap. The melt's height is fixed by an assumed volume for each oxide, which the added thickness mostly repeats.", "note": "This is one small glass. Its step scatters from glass to glass by 0.6 to 1.2 V, depending on the layer, so only the mean of many is a prediction. A state's shares are as our DFT code divides it among the atoms, and another division would give other shares.", "caution": "Some of these results are doubtful; see the notes after them.", "zero_of_the_shifts": "The blank only adds HfO₂ to HfO₂, which should shift nothing, yet its vacuum step lies 0.26 ± 0.05 V from that of the stack with no layer, for an unknown cause. So the zero of these shifts is unsure by about that much, and those from the blank were mostly more negative than the measured ones.", "threshold_shift_of_all_cells_V": {"mean": -0.301, "standard_error": 0.07, "cells": 128, "mean_from_the_stack_with_no_layer": -0.036}, "r2SCAN": {"vacuum_step_hafnia_less_silica_eV": -2.374, "slab_gap_eV": 3.621, "highest_filled_state_shares": {"O": 0.95, "Si": 0.05, "Hf": 0.0, "Y": 0.0, "Dy": 0.0}, "lowest_empty_state_shares": {"O": 0.41, "Si": 0.0, "Hf": 0.56, "Y": 0.01, "Dy": 0.02}, "threshold_shift_V": 1.005, "largest_force_left_eV_per_angstrom": 0.444, "dopants": {"Dy": {"effective_coordination_number": 6.15, "oxygen_bond_angstrom": 2.288, "share_of_its_oxygens_on_Si": 0.15, "share_of_its_oxygens_on_Hf": 0.8}, "Y": {"effective_coordination_number": 5.54, "oxygen_bond_angstrom": 2.25, "share_of_its_oxygens_on_Si": 0.39, "share_of_its_oxygens_on_Hf": 0.7}}, "Si_O_Si_bridges": 45, "oxygens_on_one_Si": 7, "O_O_bonds": 0}, "structure_from_the_learned_potentials": {"cell_angstrom": [10.5, 10.5, 29.0], "elements": "O O Si O O O O Si Si O O Si O O O Si O O Si Si Si O O Si O O O Si O O Si Si O O O O O Si Si O O O Si Si O O Si O O Si O O O O O O O O O Si O Si Si O O O O Si Si O O Si Hf O O O Hf Hf O O O Hf O Hf O Hf Hf O O Hf Hf O O O O Hf O O O O Hf Hf O Hf Hf O O O O O O O O O Hf Hf Hf Hf O O O O O Hf O O Hf O O O O Hf O O O Hf Hf O O O Hf O O O O O Y Dy O O Dy Y O O O O O O Dy Dy O Y O Y", "tags": "10001011101011000110110111110011001110110101000100010101111001010000100011221212111121222222212221121212211211221112122212211111111212221122122111111111111111111111", "positions_angstrom": [[9.609, 4.458, 12.079], [0.514, 7.755, 7.947], [7.578, 5.099, 5.986], [5.448, 2.96, 7.34], [10.292, 3.313, 14.395], [6.96, 9.418, 5.768], [10.227, 7.144, 12.18], [9.767, 3.01, 12.836], [2.921, 0.345, 9.53], [1.35, 4.02, 5.401], [2.173, 7.774, 11.37], [0.034, 3.964, 6.386], [1.534, 0.794, 10.277], [7.246, 10.413, 14.836], [3.249, 5.728, 5.631], [6.077, 6.374, 8.239], [7.47, 6.648, 5.412], [10.043, 6.001, 9.85], [0.188, 0.607, 11.235], [3.808, 7.034, 6.396], [6.056, 2.895, 10.593], [7.332, 2.28, 9.835], [5.039, 7.69, 5.567], [6.132, 9.364, 14.3], [1.466, 5.28, 11.57], [0.299, 1.951, 12.19], [6.84, 10.26, 10.463], [5.602, 5.671, 11.231], [6.71, 7.757, 7.672], [0.316, 5.029, 7.577], [7.94, 0.718, 9.513], [5.523, 0.079, 11.294], [4.504, 6.445, 7.769], [2.979, 3.756, 7.472], [8.321, 2.382, 13.003], [4.063, 10.296, 10.618], [7.229, 5.146, 14.662], [4.164, 3.02, 8.297], [10.391, 5.705, 11.423], [0.514, 9.748, 12.113], [4.05, 3.232, 5.149], [2.082, 6.178, 9.229], [5.555, 2.891, 5.733], [0.964, 8.225, 12.397], [9.461, 0.794, 8.58], [3.743, 1.508, 8.705], [9.966, 0.881, 7.05], [9.134, 0.499, 10.807], [0.534, 10.145, 6.737], [2.902, 4.169, 5.881], [2.411, 9.718, 8.477], [6.213, 6.261, 9.85], [6.595, 4.036, 5.221], [6.266, 4.201, 11.542], [0.008, 2.388, 6.773], [0.068, 2.268, 19.687], [6.634, 7.848, 14.56], [3.998, 5.808, 11.099], [5.994, 6.459, 12.587], [0.559, 6.25, 8.588], [9.084, 4.483, 5.82], [6.21, 6.294, 14.186], [1.488, 8.949, 7.391], [4.82, 3.527, 9.698], [8.576, 0.774, 6.24], [6.12, 1.372, 5.558], [6.996, 5.216, 7.521], [7.029, 0.372, 6.494], [2.504, 6.274, 10.797], [2.605, 8.134, 6.505], [6.599, 0.377, 8.119], [6.583, 7.89, 6.048], [1.239, 4.49, 15.242], [5.402, 2.172, 19.675], [6.432, 5.642, 23.843], [1.513, 0.394, 22.037], [4.294, 3.885, 19.735], [2.624, 9.14, 22.319], [2.931, 2.194, 20.17], [9.29, 3.892, 21.839], [0.329, 0.341, 17.906], [1.71, 5.708, 18.352], [2.632, 2.002, 16.228], [9.357, 3.849, 19.766], [3.99, 2.144, 23.808], [0.617, 7.753, 15.687], [0.038, 0.39, 23.425], [4.043, 0.394, 21.843], [9.238, 2.143, 23.799], [2.627, 2.143, 22.328], [7.874, 5.641, 22.316], [9.237, 5.646, 23.795], [6.434, 9.136, 23.844], [2.984, 0.338, 18.263], [1.181, 2.142, 23.851], [5.289, 0.388, 23.428], [4.04, 3.89, 21.844], [8.228, 0.372, 17.992], [0.468, 7.47, 17.95], [6.759, 3.889, 22.037], [4.311, 7.427, 19.805], [5.287, 7.388, 23.422], [8.184, 9.144, 20.124], [5.288, 3.89, 23.429], [7.876, 2.14, 22.321], [8.111, 5.635, 20.224], [2.852, 5.643, 20.154], [1.51, 3.892, 22.038], [5.637, 4.168, 17.886], [5.536, 7.26, 17.936], [9.288, 7.39, 21.832], [6.76, 0.39, 22.034], [5.427, 5.661, 20.035], [2.266, 9.101, 16.434], [4.349, 0.437, 19.772], [0.035, 3.891, 23.427], [3.907, 0.504, 16.395], [2.624, 5.643, 22.322], [1.18, 5.644, 23.846], [9.292, 0.395, 21.837], [5.216, 2.002, 15.772], [4.038, 7.389, 21.838], [6.433, 2.138, 23.848], [1.648, 9.201, 18.482], [8.107, 2.148, 20.104], [0.143, 9.165, 19.866], [9.492, 0.436, 19.637], [2.872, 9.161, 20.196], [0.109, 5.523, 19.613], [3.053, 4.077, 18.121], [8.18, 7.225, 18.18], [0.035, 7.391, 23.419], [5.403, 9.148, 19.909], [1.507, 7.392, 22.027], [3.99, 9.139, 23.794], [7.874, 9.14, 22.314], [6.833, 5.697, 18.596], [5.42, 0.276, 17.812], [6.758, 7.39, 22.026], [1.182, 9.138, 23.844], [9.543, 7.402, 19.654], [9.239, 9.142, 23.789], [3.988, 5.644, 23.799], [8.243, 4.18, 18.058], [7.987, 2.339, 15.919], [2.889, 4.116, 14.41], [6.904, 9.084, 18.323], [9.292, 0.466, 16.049], [2.231, 6.082, 16.295], [0.614, 4.062, 17.18], [1.682, 2.217, 18.223], [3.942, 7.545, 16.264], [1.466, 8.076, 13.927], [10.314, 5.963, 15.194], [5.665, 9.927, 12.825], [4.764, 9.475, 15.243], [9.651, 8.962, 15.726], [5.556, 1.723, 11.69], [4.182, 3.918, 16.055], [6.808, 2.172, 17.894], [2.968, 7.441, 18.328], [8.794, 4.379, 15.849], [4.878, 5.978, 15.083], [6.655, 1.884, 14.034]]}, "structure_after_r2SCAN": {"cell_angstrom": [10.5, 10.5, 29.0], "elements": "O O Si O O O O Si Si O O Si O O O Si O O Si Si Si O O Si O O O Si O O Si Si O O O O O Si Si O O O Si Si O O Si O O Si O O O O O O O O O Si O Si Si O O O O Si Si O O Si Hf O O O Hf Hf O O O Hf O Hf O Hf Hf O O Hf Hf O O O O Hf O O O O Hf Hf O Hf Hf O O O O O O O O O Hf Hf Hf Hf O O O O O Hf O O Hf O O O O Hf O O O Hf Hf O O O Hf O O O O O Y Dy O O Dy Y O O O O O O Dy Dy O Y O Y", "tags": "10001011101011000110110111110011001110110101000100010101111001010000100011221212111121222222212221121212211211221112122212211111111212221122122111111111111111111111", "positions_angstrom": [[9.509, 4.493, 12.06], [0.514, 7.755, 7.947], [7.578, 5.099, 5.986], [5.448, 2.96, 7.34], [10.033, 3.503, 14.431], [6.96, 9.418, 5.768], [10.236, 7.186, 12.102], [9.683, 3.051, 12.855], [2.858, 0.389, 9.493], [1.35, 4.02, 5.401], [2.195, 7.766, 11.35], [0.034, 3.964, 6.386], [1.493, 0.945, 10.213], [6.719, 11.025, 14.67], [3.249, 5.728, 5.631], [6.077, 6.374, 8.239], [7.47, 6.648, 5.412], [9.999, 6.002, 9.81], [0.157, 0.732, 11.186], [3.808, 7.034, 6.396], [6.023, 2.978, 10.526], [7.306, 2.383, 9.782], [5.039, 7.69, 5.567], [5.733, 9.863, 14.178], [1.399, 5.26, 11.493], [0.286, 2.02, 12.256], [6.824, 10.358, 10.448], [5.574, 5.762, 11.239], [6.71, 7.757, 7.672], [0.316, 5.029, 7.577], [7.922, 0.792, 9.487], [5.442, 0.15, 11.172], [4.504, 6.445, 7.769], [2.979, 3.756, 7.472], [8.308, 2.277, 13.118], [3.988, 10.315, 10.539], [6.535, 5.646, 14.838], [4.164, 3.02, 8.297], [10.343, 5.719, 11.376], [0.493, 9.788, 11.896], [4.05, 3.232, 5.149], [2.082, 6.18, 9.216], [5.555, 2.891, 5.733], [0.954, 8.296, 12.27], [9.461, 0.794, 8.58], [3.743, 1.508, 8.705], [9.966, 0.881, 7.05], [9.093, 0.716, 10.808], [0.534, 10.145, 6.737], [2.902, 4.169, 5.881], [2.411, 9.718, 8.477], [6.218, 6.235, 9.847], [6.595, 4.036, 5.221], [6.179, 4.235, 11.627], [0.008, 2.388, 6.773], [-0.509, 2.982, 19.326], [6.256, 8.364, 14.546], [3.973, 5.8, 11.134], [6.011, 6.702, 12.478], [0.559, 6.25, 8.588], [9.084, 4.483, 5.82], [5.782, 6.857, 14.083], [1.488, 8.949, 7.391], [4.802, 3.623, 9.664], [8.576, 0.774, 6.24], [6.12, 1.372, 5.558], [6.996, 5.216, 7.521], [7.029, 0.372, 6.494], [2.479, 6.253, 10.789], [2.605, 8.134, 6.505], [6.599, 0.377, 8.119], [6.583, 7.89, 6.048], [0.838, 4.984, 15.051], [4.823, 2.914, 19.332], [5.83, 6.43, 23.377], [0.911, 1.182, 21.571], [3.743, 4.641, 19.29], [2.022, 9.928, 21.853], [2.342, 2.957, 19.72], [8.688, 4.68, 21.373], [-0.236, 1.106, 17.453], [1.135, 6.442, 18.01], [2.132, 2.899, 15.864], [8.882, 4.637, 19.309], [3.388, 2.932, 23.342], [-0.004, 8.295, 15.318], [-0.564, 1.178, 22.958], [3.441, 1.182, 21.377], [8.637, 2.931, 23.333], [2.025, 2.931, 21.862], [7.272, 6.429, 21.849], [8.635, 6.434, 23.329], [5.832, 9.924, 23.378], [2.411, 1.084, 17.778], [0.579, 2.93, 23.385], [4.687, 1.176, 22.962], [3.439, 4.678, 21.378], [7.687, 1.07, 17.539], [-0.152, 8.192, 17.458], [6.158, 4.677, 21.57], [3.728, 8.202, 19.321], [4.686, 8.176, 22.956], [7.566, 9.904, 19.652], [4.686, 4.678, 22.963], [7.274, 2.928, 21.855], [7.513, 6.436, 19.757], [2.286, 6.42, 19.727], [0.909, 4.68, 21.572], [5.075, 4.847, 17.532], [4.913, 7.988, 17.483], [8.686, 8.178, 21.366], [6.158, 1.178, 21.568], [4.844, 6.44, 19.59], [1.628, 9.861, 15.98], [3.752, 1.201, 19.312], [-0.566, 4.679, 22.961], [3.357, 1.284, 15.924], [2.022, 6.431, 21.856], [0.578, 6.432, 23.379], [8.69, 1.183, 21.37], [4.61, 2.67, 15.097], [3.436, 8.177, 21.372], [5.831, 2.926, 23.382], [1.063, 9.967, 17.995], [7.532, 2.922, 19.633], [-0.448, 9.905, 19.388], [8.912, 1.165, 19.176], [2.275, 9.958, 19.73], [-0.471, 6.366, 19.289], [2.494, 4.833, 17.704], [7.577, 7.996, 17.696], [-0.567, 8.179, 22.953], [4.809, 9.93, 19.39], [0.905, 8.18, 21.561], [3.388, 9.927, 23.328], [7.272, 9.928, 21.848], [6.23, 6.462, 18.133], [4.838, 1.157, 17.347], [6.156, 8.178, 21.56], [0.58, 9.926, 23.378], [8.902, 8.182, 19.202], [8.638, 9.93, 23.323], [3.387, 6.432, 23.333], [7.664, 4.916, 17.696], [7.42, 3.015, 15.626], [2.383, 4.872, 14.039], [6.283, 9.848, 17.778], [8.783, 1.175, 15.496], [1.65, 6.667, 16.006], [-0.069, 4.782, 17.073], [1.108, 2.948, 17.857], [3.187, 8.248, 15.706], [1.385, 8.309, 13.837], [9.827, 6.421, 14.825], [5.411, 9.937, 12.625], [4.293, 10.106, 14.982], [9.223, 9.644, 15.071], [5.461, 1.804, 11.568], [3.822, 4.652, 15.604], [6.33, 2.905, 17.653], [2.346, 8.214, 17.881], [8.389, 4.935, 15.634], [4.264, 6.702, 14.609], [6.319, 2.59, 13.73]]}, "notes_on_the_results": {"known_limit": "Where our DFT code holds a lanthanide's 4f shell in the core, it uses pslibrary's PAW files with an added f projector. That projector was set by agreement with VASP, so a repeat in VASP isn't wholly independent. "}, "run_times": ["melt and quench of 2 cells with the learned potential PET-MAD, 64 runs (164 atoms): 2,441 to 5,552 s each on 4 vCPUs (AMD EPYC, Intel Xeon).", "r²SCAN relaxation in our DFT code, 128 runs (164 atoms): 108 to 2,228 s each on 16 vCPUs (AMD EPYC, Intel Xeon).", "HSE06 single point in our DFT code, 4 runs (164 atoms): 458 to 1,429 s each on 16 vCPUs (AMD EPYC, Intel Xeon)."]}